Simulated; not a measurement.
{"material": "amorphous Ta₅₉Si₃₁Sr₁₀ oxide", "family": "amorphous high-κ oxides", "design": {"base": "Ta", "second": "Sr", "second_percent": 10, "third": "Si", "third_percent": 31, "fourth": null, "fourth_percent": 0, "nitrogen": 0}, "nominal_atomic_percent": {"O": 68.7, "Si": 9.7, "Sr": 3.13, "Ta": 18.47}, "method": "One cell of this glass, which learned potentials quenched from the melt and DFT then relaxed. One cell's values scatter about the glass's. Springs kept the hot anions from pairing. So fast a quench leaves more disorder than a real glass has, and the composition may really crystallise or unmix. VASP then calculated the cells in r²SCAN+rVV10 at one k-point, without spin. A cell counts as relaxed if no force is over 0.15 eV/Å. A learned potential proposes how the ions follow a strain or a field, and directions in which it slides are pinned. That can leave one cell's modulus a fifth too high. The moduli are Voigt's averages, an upper bound. Neighbours are counted within 1.32 times the cation's usual distance to its three nearest anions, and their means are over the cations. The mean bond length averages each kind of bond's median. The formation energy is from the elements' crystals and molecules, whose runs had their own cutoff and k-meshes, with no correction. The electrons' responses are plain r²SCAN's. The spectrum is of independent electrons on a finer mesh, with the empty bands raised by HSE06's shift. Tauc's line is fitted where α is 30,000 to 200,000 per cm, and no gap is given where it ends well below the cells' lowest transitions. The index is at 633 nm, from ε∞ in a finite field, with that spectrum's dispersion.", "check_against_measurements": {"summary": "Against measurements on dense films and bulk glasses of oxides and oxynitrides, this method's mean error, and its root-mean-square error in a change, were: density 1% low and 5% (45 cases); Young's modulus 18% low and 21% (29 cases); index 1% high and 3% (34 cases); dielectric constant κ 3% low and 37% (76 cases); Tauc gap 13% low and 23% (31 cases, and 1 with no value). Over amorphous materials of all sorts, they were 1% high and 2% for 50 bond lengths, and 1% high and 13% for 53 coordination numbers. No formation energy or thermal conductivity was compared.", "properties": {"density": {"bar": "met", "least_change_taken_as_resolved": "12%"}, "Young's modulus": {"bar": "missed, with an error in a change of 21% (23% among films), against a bar of 11% and 64% for predicting no change", "least_change_taken_as_resolved": "26%"}, "refractive index": {"bar": "missed, with an error in a change of 4.1% among films, against a bar of 3.5% and 19% for predicting no change", "least_change_taken_as_resolved": "7%"}, "dielectric constant κ": {"bar": "missed, with an error in a change of 37% (45% among films), against a bar of 15% and 90% for predicting no change", "least_change_taken_as_resolved": "57%"}, "Tauc gap": {"bar": "missed, with an error in a change of 23%, against a bar of 9% and 39% for predicting no change", "least_change_taken_as_resolved": "26%"}, "mean bond length": {"bar": "missed, with an error in a change of 2.7% among films, against a bar of 2% and 22% for predicting no change", "least_change_taken_as_resolved": "4%"}, "mean coordination number": {"bar": "missed, with an error in a change of 13% (15% among films), against a bar of 10% and 69% for predicting no change", "least_change_taken_as_resolved": "17%"}}}, "atoms_in_the_cell": {"O": 68, "Si": 10, "Sr": 3, "Ta": 18}, "density_g_per_cm3": 5.71, "youngs_modulus_gpa": 75.057, "mean_coordination": 5.129, "mean_bond_length_angstrom": 1.948, "formation_energy_ev_per_atom": -3.017, "static_dielectric_constant": 11.047, "refractive_index": 1.85, "tauc_gap_ev": 4.784, "bulk_modulus_gpa": 48.991, "shear_modulus_gpa": 30.152, "electronic_dielectric_constant": 3.312, "hse06_gap_between_levels_at_gamma_ev": 4.701, "failures": [], "structure_from_the_learned_potential": {"cubic_cell_side_angstrom": 11.294, "positions_angstrom": {"O": [[6.446, 5.283, 4.517], [2.117, 10.158, 8.236], [1.289, 10.569, 5.603], [1.785, 0.127, 3.004], [3.36, 4.36, 0.355], [9.97, 5.718, 10.275], [10.464, 0.388, 3.827], [4.649, 6.57, 0.538], [8.964, 6.244, 1.264], [2.826, 6.615, 9.652], [4.958, 5.384, 9.082], [6.563, 0.387, 0.61], [7.4, 4.861, 9.791], [1.214, 1.086, 9.884], [0.217, 6.77, 0.94], [5.969, 3.234, 8.121], [7.07, 9.261, 4.853], [5.681, 7.649, 6.082], [10.662, 6.017, 3.314], [9.737, 8.187, 10.959], [9.277, 10.35, 7.124], [9.373, 4.631, 8.11], [7.254, 2.758, 4.725], [5.545, 1.1, 3.828], [6.448, 7.554, 9.354], [5.318, 7.596, 3.073], [7.032, 5.489, 7.308], [8.113, 9.937, 9.91], [0.295, 8.322, 7.478], [4.255, 2.358, 9.688], [2.479, 6.308, 2.103], [3.024, 10.501, 11.065], [4.096, 8.558, 8.868], [6.138, 1.168, 6.446], [6.603, 9.735, 7.523], [3.845, 0.743, 7.597], [4.702, 10.101, 5.832], [6.321, 3.094, 0.28], [4.432, 10.484, 2.27], [3.703, 5.958, 5.219], [8.528, 4.475, 3.098], [0.179, 2.558, 0.812], [0.24, 10.427, 0.477], [3.232, 0.686, 5.068], [8.897, 10.087, 1.657], [7.438, 1.044, 8.798], [8.274, 7.094, 3.643], [2.851, 8.495, 6.427], [8.836, 4.716, 5.59], [4.033, 1.321, 1.025], [0.63, 8.89, 2.687], [10.448, 9.036, 4.874], [9.16, 3.182, 10.508], [5.412, 9.02, 11.12], [10.232, 1.684, 8.458], [1.245, 8.561, 9.948], [1.517, 7.165, 4.58], [10.656, 10.422, 9.404], [4.658, 3.134, 5.385], [2.066, 6.365, 7.222], [3.196, 2.566, 3.066], [9.079, 7.066, 6.828], [8.466, 1.892, 1.96], [4.467, 4.799, 2.62], [5.342, 11.12, 9.634], [1.822, 4.123, 4.508], [9.292, 0.698, 10.804], [0.635, 3.836, 9.612]], "Si": [[9.099, 5.983, 2.837], [6.354, 4.74, 8.56], [10.088, 6.729, 0.207], [2.566, 6.985, 5.785], [5.839, 2.037, 5.121], [7.715, 4.286, 4.489], [6.021, 9.228, 6.093], [8.997, 4.594, 9.698], [3.741, 5.595, 1.425], [8.621, 5.501, 6.975]], "Sr": [[0.48, 2.479, 3.104], [7.946, 11.215, 3.501], [2.626, 4.392, 8.601]], "Ta": [[2.167, 8.056, 8.403], [9.222, 0.222, 8.681], [6.459, 7.237, 4.326], [3.624, 0.774, 3.25], [1.331, 10.506, 10.164], [3.04, 10.661, 6.513], [0.428, 10.384, 3.946], [11.161, 2.398, 10.328], [7.843, 1.782, 0.338], [3.593, 4.269, 4.27], [6.416, 9.446, 9.374], [4.489, 2.857, 0.122], [5.562, 1.355, 8.283], [10.056, 8.69, 6.614], [4.782, 10.704, 0.46], [4.655, 7.089, 10.008], [0.862, 7.056, 2.751], [9.723, 10.015, 0.078]]}}, "structure_relaxed_by_dft": {"cubic_cell_side_angstrom": 11.244, "positions_angstrom": {"O": [[6.326, 5.272, 4.398], [2.123, 10.137, 8.187], [1.247, 10.429, 5.556], [1.758, 11.228, 2.982], [3.234, 4.344, 0.097], [9.983, 5.746, 10.115], [10.369, 0.25, 3.811], [4.288, 6.671, 0.654], [9.037, 6.206, 1.168], [2.814, 6.631, 9.612], [4.962, 5.434, 9.191], [6.608, 0.422, 0.69], [7.401, 4.856, 9.761], [1.305, 1.155, 9.738], [0.406, 6.456, 0.948], [5.853, 3.302, 8.09], [6.999, 9.212, 4.809], [5.573, 7.632, 6.048], [10.501, 6.076, 3.361], [10.022, 8.163, 10.992], [9.283, 10.297, 7.072], [9.287, 4.571, 8.018], [7.152, 2.765, 4.635], [5.419, 1.11, 3.809], [6.457, 7.521, 9.435], [5.086, 7.598, 3.066], [6.942, 5.522, 7.289], [8.169, 9.858, 9.874], [0.336, 8.225, 7.474], [4.455, 2.335, 9.878], [2.466, 5.699, 2.466], [3.071, 10.589, 11.017], [4.13, 8.561, 8.833], [6.028, 1.29, 6.429], [6.624, 9.648, 7.497], [3.809, 0.787, 7.633], [4.713, 10.149, 5.846], [6.458, 3.144, 0.419], [4.38, 10.417, 2.289], [3.699, 5.935, 5.041], [8.433, 4.49, 3.012], [0.211, 2.532, 0.778], [0.294, 10.53, 0.487], [3.122, 0.731, 5.068], [8.895, 10.013, 1.652], [7.416, 1.046, 8.71], [8.065, 7.121, 3.448], [2.887, 8.486, 6.375], [8.704, 4.739, 5.51], [4.127, 1.367, 1.186], [0.613, 8.7, 2.59], [10.387, 8.853, 4.827], [9.174, 3.201, 10.475], [5.39, 8.987, 11.119], [10.209, 1.704, 8.41], [1.323, 8.587, 9.944], [1.512, 7.143, 4.596], [10.675, 10.409, 9.351], [4.528, 3.217, 5.182], [2.198, 6.324, 7.189], [2.883, 2.533, 3.025], [9.007, 7.041, 6.813], [8.621, 1.876, 2.018], [4.539, 4.357, 2.184], [5.383, 11.066, 9.633], [1.675, 4.084, 4.625], [9.272, 0.708, 10.733], [0.626, 3.893, 9.535]], "Si": [[8.972, 6.008, 2.75], [6.306, 4.776, 8.571], [10.24, 6.639, 0.17], [2.639, 6.958, 5.746], [5.713, 2.099, 5.073], [7.603, 4.29, 4.395], [5.984, 9.195, 6.075], [8.992, 4.588, 9.624], [3.601, 5.396, 1.326], [8.523, 5.482, 6.921]], "Sr": [[0.271, 2.389, 3.089], [7.83, 11.151, 3.446], [2.732, 4.333, 8.671]], "Ta": [[2.189, 8.035, 8.353], [9.201, 0.23, 8.628], [6.289, 7.214, 4.259], [3.521, 0.769, 3.213], [1.376, 10.528, 10.111], [3.012, 10.651, 6.476], [0.39, 10.2, 3.903], [11.169, 2.411, 10.231], [7.916, 1.819, 0.409], [3.356, 4.266, 4.064], [6.441, 9.403, 9.353], [4.6, 2.961, 0.366], [5.508, 1.4, 8.311], [10.042, 8.617, 6.6], [4.812, 10.71, 0.501], [4.613, 7.154, 10.07], [0.85, 6.88, 2.808], [9.757, 9.984, 0.085]]}}, "run_times": ["melt and quench on the learned potential PET-MAD-S 1.6 (with VASP's single points, to correct its pressure), 6 runs (96 to 99 atoms): 4,209 to 9,632 s each on 4 vCPUs (AMD EPYC, Intel Xeon).", "r²SCAN+rVV10 relaxation in VASP, 6 runs (96 to 99 atoms): 446 to 1,590 s each on 16 vCPUs (AMD EPYC).", "r²SCAN response to a field in VASP, 4 runs (96 to 99 atoms): 1,288 to 2,613 s each on 16 vCPUs (AMD EPYC, Intel Xeon).", "r²SCAN response to a field in VASP (again, by damped steps, as the Born charges had missed their sum rule), 2 runs (96 to 99 atoms): 2,169 to 3,886 s each on 16 vCPUs (AMD EPYC, Intel Xeon).", "r²SCAN+rVV10 force constants in VASP, 4 runs (96 to 99 atoms): 541 to 961 s each on 16 vCPUs (AMD EPYC).", "r²SCAN+rVV10 elastic constants in VASP, 6 runs (96 to 99 atoms): 895 to 1,697 s each on 16 vCPUs (AMD EPYC, Intel Xeon).", "HSE06 levels in VASP, 4 runs (96 to 99 atoms): 265 to 303 s each on 16 vCPUs (AMD EPYC, Intel Xeon).", "r²SCAN optical spectrum in VASP, 4 runs (96 to 99 atoms): 664 to 1,062 s each on 16 vCPUs (AMD EPYC)."]}